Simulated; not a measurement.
{"formula": "Rb3AmF8", "space_group": "I4/mmm", "property": "relaxed structure and formation energy", "method": {"name": "r²SCAN", "program": "dft", "known_error": "On compounds of Pa to Cm in our tests, with or without rVV10, it missed over 50 measured formation enthalpies by 0.07 to 0.08 eV per atom and 147 volumes by 2.2% on average."}, "notes": ["DFT took every step of the relaxation. No distortion of lower symmetry was looked for, except any that an order of spins or orbitals brings, so the crystal may be unstable against one.", "The values with spin–orbit coupling rest on a further run, with no atom moved and the spins started along c. All the others leave it out. With Pa to Cm we haven't tested the coupling's effect on the formation energy against measurement, and it can differ much between functionals and between programs.", "The hull is built from a list of measured and predicted phases of these elements, in the same method. Most of those were relaxed by a learned potential and then loosely by DFT, which in a few left the potential's cell as it was.", "In our tests the cohesive energies of Th to Cm missed by up to 1 eV per atom.", "The density takes Am's mass number as 243.", "A label such as Rb1 counts that element's sites, in the structure's order.", "The formation energy is relative to bcc Rb, distorted double hcp Am (antiferromagnetic in r²SCAN, unlike the real metal) and F₂ molecules.", "Our list of phases has no other structure of this formula, so none was compared.", "Nearly all the compounds of Am from which the hull is built are copies of like elements' compounds, so a missing competing phase is likelier than usual.", "A partly filled 5f shell has several states in r²SCAN, and a calculation can end in one that is up to 0.1 eV per atom above the lowest, with another gap and another ranking of the magnetic orders. In our tests against measurement, r²SCAN bound trivalent americium too weakly, by about 0.8 eV for each Am atom, and tetravalent by 0.4. So it can make americium divalent where it really isn't.", "The moments on americium are the spins alone, without the orbital moment, which opposes the spin and is usually as large or larger. The real moments on americium, and their order, may be quite different, or they may vanish.", "Americium has no stable isotope, so this crystal is radioactive.", "r²SCAN can choose the wrong magnetic order, or give one to a crystal that really has none."], "caution": "Some of these results are doubtful; see the notes after them.", "values": {"formation_energy_eV_per_atom": -3.117, "energy_above_hull_meV_per_atom": 0, "cohesive_energy_eV_per_atom": 4.08, "band_gap_eV": 0.97, "gap_is_direct": false, "least_direct_gap_eV": 1.0, "density_g_per_cm3": 4.73, "volume_Å3_per_atom": 19.05, "magnetic_order": "ferromagnetic", "kind_of_order_is_decided_in_this_method": false, "net_moment_μB_per_formula_unit": 4.0, "formation_energy_with_spin_orbit_eV_per_atom": -3.17, "band_gap_with_spin_orbit_eV": 0.91, "dimensions_of_bonding": 3, "is_polar": false, "nearest_neighbours_Å": {"Am–F": 2.18, "Rb–F": 2.82}, "neighbours": {"Rb1": "8 F at 2.86 Å [distorted RbF₈ cube]", "Rb2": "8 F at 2.82 Å [distorted RbF₈ cube]", "Am": "8 F at 2.18 Å [AmF₈ cube]", "F": "1 Am at 2.18 Å and 3 Rb (2 at 2.82 and 1 at 2.86 Å)"}, "lowest_mixture_of_other_formulas": [{"formula": "Rb2AmF7", "space_group": "C2/c", "share_of_atoms": 0.833, "formation_energy_eV_per_atom": -3.116, "structure_is_by_analogy": true}, {"formula": "RbF", "space_group": "Fm-3m", "share_of_atoms": 0.167, "formation_energy_eV_per_atom": -2.87, "structure_is_from": "the Materials Project"}], "energy_above_that_mixture_meV_per_atom": -41}, "structure": {"cell": {"a": 6.111, "c": 12.242}, "sites": [["Rb", "2a", 0, 0, 0], ["Rb", "4d", 0, 0.5, 0.25], ["Am", "2b", 0, 0, 0.5], ["F", "16m", 0.2045, 0.2045, 0.3951]], "relaxed_in": "r²SCAN", "before_relaxation": {"source": "a guess, made by putting other elements into another crystal's structure, with its cell estimated from like compounds, by learned potentials and a fit to DFT's volumes", "left_out_as_compressed": true, "compared_with": "the relaxed cell, which is over 3% larger"}}, "notes_on_the_results": {"notes": ["The lowest orders that were compared lie within 1 meV per magnetic atom of each other, so in this method the crystal would order only below about 10 K, if at all, unless other pairs of spins couple more strongly.", "The relaxed crystal is itself among the listed phases, one built by analogy with a form of Rb₃PuF₈.", "The magnetic order is undecided, since the lowest states are too close to rank with confidence.", "The band gap is indirect, from Γ to the zone-boundary point k = (0.5, 0, 0.5). Both edges of the gap belong to the majority spin. The least direct gap within one spin lies at a point near k = (0.26, 0.26, 0). r²SCAN puts the filled 5f levels of americium too high and the empty ones too low, so the real gap may be much wider than r²SCAN's, as it was by 1.5 to 2 eV in our tests of three dioxides. Here k is in the reciprocal axes of the conventional cell."]}, "run_times": {"relaxation_and_ground_state": ["r²SCAN single point, 9 runs (spin-polarised): from 10 s (12 atoms, 75 k-points, light settings) to 90 s (12 atoms, 6×6×6 k-mesh) on 4 vCPUs, summing to 4.8 min.", "r²SCAN single point, 6 runs (spin-polarised): from 11 s (12 atoms, 75 k-points) to 34 s (24 atoms, 108 k-points) on 16 vCPUs, summing to 2.2 min.", "r²SCAN relaxation (12 atoms, 5×5×5 k-mesh, spin-polarised, 6 steps): 27 s on 16 vCPUs (AMD EPYC).", "r²SCAN single point with band energies, 2 runs (12 atoms, 6×6×6 k-mesh, spin-polarised): 17 s (bands at 24 k-points) and 26 s (bands at 71 k-points) on 16 vCPUs (Intel Xeon).", "r²SCAN single point with band energies (12 atoms, 75 k-points, bands at 17 k-points, spin-polarised): 19 s on 4 vCPUs (AMD EPYC).", "r²SCAN+SOC single point with band energies (12 atoms, 75 k-points, bands at 17 k-points): 45 s on 16 vCPUs (Intel Xeon).", "Together these used 86 vCPU-minutes."]}}